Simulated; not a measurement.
{"formula": "CaMoO4", "space_group": "I4_1/a", "property": "each d shell's own U and V, and the gap and moments with them", "method": {"name": "linear response for U and V, starting from the crystal as relaxed in r²SCAN", "program": "dft", "settings": {"element": "Mo"}, "run_in": "PBEsol+U+V", "as_run": ["The DFT code calculated U and V by linear response in PBEsol, without spin and with no atom moved, and repeated that until they were self-consistent."], "by_quantity": ["band gap: PBEsol with its own U and V"], "in_general": "U, the repulsion within a d shell, and V, that with the ligands' p shells, come from their occupations' response to shifted levels, self-consistently in PBEsol, on the ground state's structure and magnetic order. A U belongs to its functional and orbitals, here the 2+ ions'. Gaps missed measured ones by 0.7 eV on average. A 3d oxide's valence top can be falsely O p, as in LiCoO₂. The DFT code calculates the states, their responses and each U and V. Our own scripts take means, gaps and orbitals' shares from its outputs, and the middle of any V that it gives only as a range.", "caveats": ["U and V are calculated, but the orbitals on which they act were chosen here partly for giving gaps nearer to some measured ones, perhaps including this crystal's."]}, "notes": ["The DFT code calculated U and V by linear response in PBEsol, without spin and with no atom moved, and repeated that until they were self-consistent."], "structure": {"origin_choice": 2, "cell": {"a": 5.226, "c": 11.383}, "sites": [["Ca", "4a", 0, 0.25, 0.125], ["Mo", "4b", 0, 0.25, 0.625], ["O", "16f", 0.1506, 0.0075, 0.7097]], "relaxed_in": "r²SCAN", "starting_structure": "a measured one from the Crystallography Open Database"}, "values": {"mean_U_by_linear_response_in_eV": 3.71, "mean_V_to_the_ligands_by_linear_response_in_eV": 1.34, "band_gap_by_PBEsol+U+V_in_eV": 4.18, "largest_moment_of_an_atom_by_PBEsol+U+V_in_μB": 0, "d_share_of_the_valence-band_top_by_PBEsol+U+V_in_%": 0}, "notes_on_the_results": {"notes": ["U: Mo 3.71 eV. V: Mo–O 1.34 eV at 1.78 Å.", "Raising the d levels of one Mo atom drives electrons out of its shell at 0.442 per eV with the potential held, and at 0.162 once the other electrons have responded. U is roughly the difference of those two rates' reciprocals.", "Occupations of the natural d orbitals, out of 1: Mo, 3.87 electrons, 0.40 × 3, 0.37 × 2 of each spin.", "Band gap: U and V give 4.18 eV, the same U alone gives 3.54 eV, and plain PBEsol gives 3.40 eV.", "Within 0.3 eV of the k-mesh's band edges, the valence band is 97% O p, and the conduction band 61% Mo d and 28% O p. Here d is counted on the 2+ ions' orbitals."]}, "run_times": {"this_calculation": ["PBEsol+U+V self-consistent Hubbard parameters by DFPT with ground states and bands (12 atoms, 16 k-points, 16-point q-mesh): 3.2 min on 16 vCPUs (Intel Xeon)."]}}